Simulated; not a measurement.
{"formula": "MgCo2Ga2", "space_group": "P4/mbm", "property": "electric field gradients and quadrupole couplings", "method": {"name": "r²SCAN", "program": "dft", "known_error": "In our tests on 74 crystals, none a known magnet or with a U, 83 quadrupole couplings lay typically 10% from the measured ones, but small ones can be far off, and in four salts with nearly degenerate d orbitals Fe's Mössbauer splittings were mostly 1.6 to 3 times too large."}, "notes": ["The gradients are for atoms at rest. Vzz is the tensor's principal value of largest size. A coupling is the size of eQVzz/h, for the isotope's tabulated quadrupole moment Q (Stone, IAEA, INDC(NDS)-0833, 2021).", "The gradients are those of the magnetic state, whose order, uneven filling of the orbitals or slight distortion can give a site a gradient or an asymmetry that the structure's symmetry forbids. Where it makes a site's atoms differ, the largest is given. An NQR line leaves out the hyperfine field of that order, which would split it.", "The remaining notes are on the crystal's structure and ground state.", "r²SCAN puts the magnetic metals Cr, Fe and Co too low in energy beside many of their compounds, so one that has been made can seem unstable, most of all where that element is among its competing phases.", "r²SCAN can give a metal moments that are too large, or that the real one lacks, and can choose the wrong order."], "caution": "Some of these results are doubtful; see the notes after them.", "values": {"sites": {"Mg": {"Vzz_1e21_V_per_m2": 2.51, "asymmetry": 0.0, "isotope": "25Mg", "quadrupole_coupling_size_MHz": 12.1, "highest_NQR_line_MHz": 3.63}, "Co": {"Vzz_1e21_V_per_m2": -4.6, "asymmetry": 0.37, "isotope": "59Co", "quadrupole_coupling_size_MHz": 46.7, "highest_NQR_line_MHz": 9.86}, "Ga": {"Vzz_1e21_V_per_m2": -3.77, "asymmetry": 0.6, "Vzz_axis": "at right angles to c", "isotope": "69Ga", "quadrupole_coupling_size_MHz": 15.6, "highest_NQR_line_MHz": 8.26}}}, "structure": {"cell": {"a": 6.974, "c": 2.787}, "sites": [["Mg", "2a", 0, 0, 0], ["Co", "4g", 0.1443, 0.6443, 0], ["Ga", "4h", 0.3478, 0.8478, 0.5]], "relaxed_in": "r²SCAN", "starting_structure": "a calculated one from the Alexandria database"}, "ground_state": {"method": "r²SCAN", "program": "dft", "energy_above_hull_meV_per_atom": 97, "magnetic_order": "antiferromagnetic"}, "notes_on_the_results": {"notes": ["By Löwdin's projections, Ga's p orbital along the axis of Vzz holds 0.93 electrons, and the two across it 0.93 each on average. These counts move charge from anions to cations, so they compare only between sites with like neighbours, and to about 0.03 electron. In our tests an imbalance of under 0.2 electron followed the gradient poorly.", "At Mg and Co, a coarser mesh of k-points may change the gradient by up to a quarter, or by 0.04 × 10²¹ V/m² where it is small.", "The remaining notes are on the crystal's structure and ground state.", "Another structure of this formula, one from Alexandria in space group P4/mbm too but with its atoms arranged differently, lies 16 meV per atom below the crystal."]}, "run_times": {"this_property": ["r²SCAN single point with electric field gradients, 2 runs (10 atoms, spin-polarised): 68 s (1,400 k-points) and 2.7 min (2,880 k-points) on 16 vCPUs.", "r²SCAN single point (10 atoms, 600 k-points, spin-polarised): 40 s on 16 vCPUs (AMD EPYC).", "Together these used 71 vCPU-minutes."]}}